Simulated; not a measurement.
{"film": "amorphous In–Ga–Zn oxide (In:Ga:Zn = 3:1:1)", "defect": "one added H", "series": "Added H atoms in amorphous In–Ga–Zn oxide (In:Ga:Zn = 3:1:1), from site to site", "method": "Plane-wave PAW DFT in our DFT code, at the one k-point (¼, ¼, ¼) and at the film's own fixed lattice. r²SCAN found the structures, with the middle of a smooth cutoff at 330 eV in the searches and then at 540 eV. HSE06, DD-PBE0 and HISS are single points at those structures, at 510 eV. DD-PBE0 has 1/ε∞ = 0.26 of exact exchange, by the film's calculated ε∞, and HISS is a double range-separated hybrid. An even number of electrons was relaxed without spin, and then tested for a lower magnetic state in r²SCAN, but in the hybrids only at saddles with a narrow gap. \"HSE06, relaxed\" is no single point, but has each structure converged again in HSE06. At each charge DFT relaxed starting structures about the site, and for a full shell that stayed there a learned potential proposed more. The lowest form at the site was taken, which needn't be the lowest in the cell. Where hops were searched, it then settled, step by step, into any lower minimum that it reaches with its electrons kept, either over less than 0.2 eV or, if that minimum is no hop away, by a way no higher than its lowest hop. Values are for the settled form unless they say otherwise. H was searched throughout one sphere, of radius 3.5 Å about an O, so its forms lie at different places. At +1 it's a hydroxyl. At −1 it was searched as H⁻ on metal, and separately as a hydroxyl beside two electrons that metals trap within 4.2 Å of the H, and a level takes the lower of those in each method unless it says otherwise. That second search mostly began by drawing two metals together as the O between them made way. It had no learned potential, hops or settling, so how fast its form arises is unknown, and charge 0 wasn't started from it. A formation energy has the Fermi level at the conduction edge, counts O from ½O₂ and H from ½H₂ at rest, and has Kumagai and Oba's correction for a charge's images. A level (q/q′) is the Fermi level at which those charges tie. Levels are counted from the same method's conduction edge in the perfect cell, with its atoms at rest, so a negative one is in the gap and a positive one in the band. That edge is at Γ, from a 2×2×2 mesh. Electrons that spread over more than a quarter of the atoms are the band's, and give no value. Atoms' shares and charges, lengths and harmonic wavenumbers are r²SCAN's. A free energy adds the ideal gas and three modes for each atom that comes or goes, and no other change in the film's vibrations or edges. To see whether the glass itself had relaxed, each full shell's form was undone, with any missing O put back in the best of up to 25 holes. A form one hop away wasn't, and may include such a gain. It's the end of one of the lowest few hops, and others may end lower. In, Ga and Zn count as bonded to O within 2.65, 2.35 and 2.5 Å, and to H within 2.45, 2.2 and 2.25. A bond to O is broken or made if it passes that by 0.15 Å on both sides. Coordinates are in Å from the O, the vacant site, the H or the middle of two H.", "film's_making": "The film is modelled by 8 cubic, periodic and stoichiometric cells of 168 atoms, with no surface and no hydrogen of their own. A learned potential cooled each from a melt, at 10 K/ps from 1,900 to 700 K, at no pressure. r²SCAN relaxed the cells to zero pressure, though a cube keeps a shear stress of about 1 GPa, and aged them: it put a vacancy (neutral, and +2) or a proton at each O, or a hydride beside each metal atom, relaxed, undid that and relaxed again, and kept any form that was over 0.04 eV lower with no O–O or metal–metal bond. A wider search can still find lower ones. A sputtered or ALD film isn't made so, and its structure may differ.", "known_errors": "At 34 sites r²SCAN's search was repeated with twice the effort and another seed. Of their 60 forms, 49 kept their energy within 0.05 eV. Seven came out lower, by up to 0.4 eV (about 30% of r²SCAN's gap), and four higher, by up to 0.75. Forms in five compositions were relaxed again in cells eight times as large, in r²SCAN at the lower cutoff and with no new search. Some bare vacancies then gave their electrons to the band, and fell by 0.4 to 1.5 eV (30% of r²SCAN's gap or more), so the small cell can hold forms that a film wouldn't. They were all three neutral ones whose filled level lay within 0.3 eV of the conduction edge, three of 13 from there to 0.7, and seven of nine at +1 within 0.6, but none of 13 deeper forms. With electrons kept at the defect, 39 levels moved by 0.05 eV (root mean square; 4% of that gap), and 81 formation energies by 0.06, but 20 others, in which more than five atoms move over 0.5 Å, by 0.18 (15%). At the same structures, 16 r²SCAN levels differed in VASP by 0.04 eV, and 40 formation energies by 0.07 (root mean squares; 3 and 5% of the gap). From each method's conduction edge, 29 levels lay on average 0.57 eV higher in r²SCAN than in the RPA with G₀W₀'s edge, and 0.40 higher in HSE06 (19 and 14% of G₀W₀'s gap). DD-PBE0's and HISS's differed from the RPA's by 2 and 5% of it (root mean squares), though their gaps are 17% wider. Those tests were made before the hydroxyl was searched at −1. With about twice the starts its energy stayed within 0.05 eV at 17 of 24 sites, fell at six, by up to 0.3 eV (about 25% of r²SCAN's gap), and rose at one, by 0.4. A site then also starts from the whole cell's other minima, which lowered about one in eight, by a median of 0.3 eV and up to 1.2. Others may be missed by as much. In cells eight times as large, 20 forms with two electrons trapped beside one H were relaxed again too. Five of the nine whose filled level lay over r²SCAN's conduction edge or within 0.3 eV of it gave them to the band, but none of 11 deeper ones. With their electrons kept, their levels moved by 0.05 eV (root mean square; 3% of r²SCAN's gap). With the hydroxyl, 13 r²SCAN levels differed in VASP by 0.02 eV (2% of the gap), and 11 lay on average 0.57 eV over the RPA's, HSE06's 0.36 over, DD-PBE0's 0.04 under and HISS's 0.06 over (19, 12, 1 and 2% of G₀W₀'s gap). The correction for images puts its whole charge at the H, which by a model of two point charges lowers its level by about 0.02 eV.", "lab_check": "We found no measured thermodynamic level or formation energy of this defect in an amorphous film, so those and their trends with composition are unchecked. r²SCAN and HSE06 make H a shallow donor in crystalline ZnO, In₂O₃ and β-Ga₂O₃, as H or muonium is observed to be, while DD-PBE0 and HISS put its (+1/−1) level 0.3 eV under β-Ga₂O₃'s conduction edge. In dense amorphous InGaZnO₄ each method makes the lowest H⁺ stabler than the lowest H⁻ up to the conduction edge, in all eight cells, and in HSE06 no neutral atom was stable at any of 58 sites, as measured carriers and muons imply. A hydroxyl beside two trapped electrons, which was searched after that check, is stabler than the cell's lowest H⁺ at the edge in one of them in DD-PBE0 and HISS, and in none in r²SCAN or HSE06. With no bar set, H⁻'s filled level there (at the 50 or so sites where it stood out from the valence band) was on average 27% shallower in HSE06 than a measured state that grows with H but may be OH's, and 3 to 6% deeper in HISS and DD-PBE0. Five of hydrogen's harmonic wavenumbers in crystalline ZnO and In₂O₃ were 5.3% from measured ones in r²SCAN (root mean square, with the stretches' anharmonicity taken out), which just misses our bar of 5%. HSE06's gap of amorphous InGaZnO₄ is 21% under measured ones, and DD-PBE0's and HISS's are 8 to 9% over.", "cell": {"atoms": "In42 Ga14 Zn14 O98", "side_Å": 13.01, "film's_density_g/cm³": 6.27}, "site": "cell 4, site 160, an O that was chosen at random, apart from its cell's others", "cell's_gap_eV": {"r²SCAN": 1.3, "HSE06": 2.39, "DD-PBE0": 3.17, "HISS": 3.3, "HSE06, relaxed": 2.48}, "calculated_static_permittivity_in_the_correction": 13.9, "charges": [{"charge": "+1", "starting_structures": "55, of which 23 went to another place or bonding", "hydrogen_is": "a hydroxyl", "hydrogen": [{"nearest_O_Å": 0.979, "next_O_Å": 1.87, "between_those_O_Å": 2.73, "nearest_O's_metals": "In at 2.12 Å (5 O), In at 2.31 Å (6 O)", "Bader_charge_e": 0.58}], "from_the_chosen_site_Å": 3.75, "film's_change": {"furthest_move": "In by 0.36 Å"}, "atoms_within_3.5_Å_xyz": "H 0.00 0.00 0.00; O -0.88 0.26 0.35; O 0.99 -1.37 -0.80; In -0.43 -2.40 0.36; O 0.16 1.48 -2.03; Ga 1.38 2.03 -0.78; O 2.51 0.91 0.13; In -2.00 1.18 -1.44; In -1.07 2.07 1.45; In 0.36 -0.82 -2.63; O 0.98 -1.98 1.88; In 2.60 -1.12 0.67; O -1.73 -0.69 -2.54; O 0.44 3.25 0.27; O -2.30 -2.55 -0.64", "H's_wavenumbers_cm⁻¹": [3439, 979, 859], "formation_energy_eV": {"r²SCAN": -0.97, "HSE06": -0.86, "DD-PBE0": -0.53, "HISS": -0.59, "HSE06, relaxed": -0.81}, "of_which_the_images'_correction_in_r²SCAN_eV": 0.11, "to_add_for_a_free_energy_eV": {"for its H, against 0.05 bar of H₂": {"100 °C": 0.44, "250 °C": 0.57}}}, {"charge": "0", "searched_without": "any start from the hydroxyl beside trapped electrons, which with one electron may be a form too, and the lowest", "starting_structures": "2, of which 2 gave electrons to the conduction band", "no_form": "r²SCAN found none here, and the hybrids weren't tried."}, {"charge": "−1", "searched_as": "H⁻ on metal", "starting_structures": "45, of which 5 went to another place or bonding and 14 gave electrons to the conduction band", "hydrogen_is": "H on metal", "hydrogen": [{"nearest_O_Å": 2.372, "its_metals": "In at 1.79 Å (5 O), Ga at 1.84 Å (4 O)", "Bader_charge_e": -0.41}], "from_the_chosen_site_Å": 2.99, "film's_change": {"furthest_move": "O by 0.81 Å", "move_over_0.5_Å": "1 O", "bonds_broken": "1 In–O", "bonds_made": "1 Ga–O"}, "atoms_within_3.5_Å_xyz": "H 0.00 0.00 0.00; In -1.64 0.47 0.53; Ga 0.77 0.74 -1.50; O 2.13 -0.44 -0.95; O 0.02 2.31 -0.79; O -2.08 -1.45 -0.45; O 1.00 1.54 1.92; O -0.41 0.17 -2.85; O -0.93 -0.75 2.68; In 2.00 -2.39 -0.35; Ga 0.81 2.94 0.77; O -2.69 1.47 -1.07; O 0.42 -3.24 0.89; O 0.52 -2.80 -1.85; In -2.59 -0.30 -2.24; O 2.40 -1.54 1.99", "H's_wavenumbers_cm⁻¹": [1593, 993, 665], "highest_filled_Kohn–Sham_level_with_over_8%_on_H,_where_near_or_over_the_valence_edge_eV": {"r²SCAN": -0.78, "HSE06": -1.64, "DD-PBE0": -2.41, "HISS": -2.45, "HSE06, relaxed": -1.61}, "formation_energy_eV": {"r²SCAN": 1.72, "HSE06": 1.62, "DD-PBE0": 1.28, "HISS": 1.28, "HSE06, relaxed": 1.54}, "of_which_the_images'_correction_in_r²SCAN_eV": 0.12, "to_add_for_a_free_energy_eV": {"for its H, against 0.05 bar of H₂": {"100 °C": 0.32, "250 °C": 0.44}}}, {"charge": "−1", "searched_as": "a hydroxyl beside two trapped electrons", "starting_structures": "96, of which 61 gave electrons to the conduction band, 12 went to another place or bonding and 5 trapped their charge elsewhere in the film. The structure given was relaxed from a minimum of another search in this cell", "hydrogen_is": "a hydroxyl", "hydrogen": [{"nearest_O_Å": 1.019, "next_O_Å": 1.48, "between_those_O_Å": 2.49, "nearest_O's_metals": "In at 2.08 Å (6 O), In at 2.16 Å (5 O), In at 2.44 Å (5 O)", "Bader_charge_e": 0.63}], "trapped_electrons": {"of_the_highest_filled_level": "In with 4 O has 20% (and gains 0.60 e), In with 5 O has 14% (and gains 0.41 e)", "closest_of_those_metals": "In–In at 2.92 Å, against 3.70 in the perfect film"}, "from_the_chosen_site_Å": 3.12, "film's_change": {"furthest_move": "O by 1.73 Å", "move_over_0.5_Å": "2 O, 1 Ga and 1 In", "bonds_broken": "3 In–O and 1 Ga–O", "bonds_made": "2 Ga–O and 1 Zn–O"}, "atoms_within_3.5_Å_xyz": "H 0.00 0.00 0.00; O -0.43 -0.81 0.43; O 0.77 1.09 -0.63; In 0.89 -2.21 -0.55; In -1.20 -0.19 2.26; In 0.09 2.59 0.62; O -1.72 1.63 1.25; In -0.64 1.49 -2.25; O 2.18 -1.90 1.07; O -0.98 -2.52 -1.48; O 0.79 0.79 2.98; O 2.38 -1.31 -1.69; O -2.54 0.63 -1.93; O -0.46 -0.44 -3.26; In -2.19 -2.51 0.41; Ga 2.42 2.03 -1.36", "H's_wavenumbers_cm⁻¹": [2635, 1260, 897], "trapped_electrons'_Kohn–Sham_level_eV": {"r²SCAN": 0.05, "HSE06": -0.42, "DD-PBE0": -1.12, "HISS": -0.84, "HSE06, relaxed": -0.58}, "formation_energy_eV": {"r²SCAN": 1.19, "HSE06": 0.9, "DD-PBE0": 0.58, "HISS": 0.64, "HSE06, relaxed": 0.84}, "of_which_the_images'_correction_in_r²SCAN_eV": 0.08, "to_add_for_a_free_energy_eV": {"for its H, against 0.05 bar of H₂": {"100 °C": 0.41}}, "relaxed_at_+1,_in_r²SCAN_at_the_lower_cutoff": {"over_the_form_given_at_+1_eV": 0.7, "film's_furthest_atom_from_its_first_place_Å": 1.17}}], "level_(+1/−1)_from_the_conduction_edge_eV": {"r²SCAN": 1.08, "HSE06": 0.88, "DD-PBE0": 0.55, "HISS": 0.62, "HSE06, relaxed": 0.82}, "that_level_with_each_form_at_−1_eV": {"searched as H⁻ on metal": {"r²SCAN": 1.34, "HSE06": 1.24, "DD-PBE0": 0.9, "HISS": 0.94, "HSE06, relaxed": 1.17}, "searched as a hydroxyl beside two trapped electrons": {"r²SCAN": 1.08, "HSE06": 0.88, "DD-PBE0": 0.55, "HISS": 0.62, "HSE06, relaxed": 0.82}}, "stable_charge_at_the_conduction_edge,_before_any_hop": {"r²SCAN": "+1", "HSE06": "+1", "DD-PBE0": "+1", "HISS": "+1", "HSE06, relaxed": "+1"}, "those_methods_agree_on_it": true, "notes": ["At charge +1, it settled outside the places or the bonding that were searched, and the values are for where it went.", "In the second form at −1, in r²SCAN, the highest filled level lies over the conduction edge or within 0.3 eV of it, so in a larger cell the band may take its electrons."], "note_on_the_runs": "A run of rough relaxations has up to four, with the time of all and the steps of the longest.", "run_times": ["rough r²SCAN relaxations of a search, in our DFT code, 31 runs (168 to 169 atoms): 45 to 806 s each on 8 vCPUs (AMD EPYC).", "relaxations with a learned potential, and not DFT, 2 runs (169 atoms): 7 s each on one shared H100.", "r²SCAN relaxation and single point, in our DFT code, 3 runs (169 atoms): 139 to 295 s each on 8 vCPUs (AMD EPYC).", "single points in HSE06, DD-PBE0, HISS, with the search for lower states, in our DFT code, 2 runs (169 atoms): 1,225 to 1,700 s each on 16 vCPUs (AMD EPYC, Intel Xeon).", "HSE06 relaxation and single point, in our DFT code, 2 runs (169 atoms): 409 to 456 s each on 16 vCPUs (AMD EPYC).", "r²SCAN force constants by finite differences, in our DFT code, 3 runs (169 atoms): 211 to 395 s each on 8 vCPUs (AMD EPYC).", "the molecule H₂ in each method, in our DFT code (2 atoms): 46 s on one H200.", "rough r²SCAN relaxations of a search, in our DFT code, 27 runs (168 to 169 atoms): 90 to 1,517 s each on 4 vCPUs (AMD EPYC, Intel Xeon).", "single points in HSE06, DD-PBE0, HISS, with the search for lower states, in our DFT code (169 atoms): 49 s on one H100.", "HSE06 relaxation and single point, in our DFT code (169 atoms): 23 s on one H100.", "rough r²SCAN relaxations of a search, in our DFT code (168 atoms): 7 s on one H200.", "r²SCAN relaxation and single point, in our DFT code (168 atoms): 14 s on one H200.", "single points in HSE06, DD-PBE0, HISS, with the search for lower states, in our DFT code (168 atoms): 46 s on one H200.", "HSE06 relaxation and single point, in our DFT code (168 atoms): 28 s on one H200.", "single points in r²SCAN, HSE06, DD-PBE0, HISS, with the search for lower states, in our DFT code (168 atoms): 146 s on one H200.", "single points in HSE06, with the search for lower states, in our DFT code (168 atoms): 36 s on one H200."]}